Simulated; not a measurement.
{"formula": "CsSrTaO4", "space_group": "P2_1/m", "property": "relaxed structure and formation energy", "method": {"name": "r²SCAN", "program": "dft", "known_error": "On oxides and halides in our tests, it missed measured formation enthalpies by 0.07 eV per atom and volumes by 1% on average. Its competing phases and elements may have used any of our builds. Put on one zero, their energies agreed within 0.13 meV per atom in nine of ten, but about one magnetic run in fifty ended in another state."}, "notes": ["A learned potential took the relaxation's first steps, and DFT finished it. No distortion of lower symmetry was looked for, except any that an order of spins or orbitals brings, so the crystal may be unstable against one.", "The values with spin–orbit coupling rest on a further run, with no atom moved. All the others leave it out.", "The hull is built from a list of measured and predicted phases of these elements, in the same method. Most of those were relaxed by a learned potential and then loosely by DFT, which in a few left the potential's cell as it was.", "In our tests the cohesive energies of 22 transition metals missed by 0.4 eV per atom on average, and a compound carries its elements' errors in proportion.", "A label such as O1 counts that element's sites, in the structure's order.", "The formation energy is relative to bcc Cs, fcc Sr (ferromagnetic in r²SCAN, unlike the real metal; the moments lower that metal by about 8 meV per Sr atom), bcc Ta and O₂ molecules.", "Our list of phases has no other structure of this formula, so none was compared.", "In a wide-gap oxide of Ti, V, Nb, Ta, Mo or W, the gap in r²SCAN is typically 0 to 15% below the measured edge of absorption, by our tests."], "values": {"formation_energy_eV_per_atom": -2.873, "energy_above_hull_meV_per_atom": 101, "cohesive_energy_eV_per_atom": 5.99, "band_gap_eV": 4.71, "gap_is_direct": false, "least_direct_gap_eV": 4.73, "density_g_per_cm3": 4.91, "volume_Å3_per_atom": 22.47, "magnetic_order": "none", "formation_energy_with_spin_orbit_eV_per_atom": -2.872, "band_gap_with_spin_orbit_eV": 4.69, "least_direct_gap_with_spin_orbit_eV": 4.72, "dimensions_of_bonding": 3, "is_polar": false, "nearest_neighbours_Å": {"Ta–O": 1.83, "Sr–O": 2.46, "Cs–O": 2.92}, "neighbours": {"Cs": "8 O at 2.92 to 3.68 Å", "Sr": "6 O at 2.46 to 2.68 Å", "Ta": "4 O (1 at 1.83, 1 at 1.85 and 2 at 1.86 Å) [TaO₄ tetrahedron, angles 101 to 116°]", "O1": "1 Ta at 1.85 Å, 1 Sr at 2.62 Å and 3 Cs (1 at 3.07 and 2 at 3.40 Å)", "O2": "1 Ta at 1.83 Å, 1 Sr at 2.57 Å and 1 Cs at 2.92 Å", "O3": "1 Ta at 1.86 Å, 2 Sr at 2.46 and 2.68 Å and 2 Cs at 3.30 and 3.68 Å"}, "shortest_distances_of_other_pairs_Å": {"Sr–Ta": 3.29, "Cs–Ta": 3.92}, "lowest_mixture_of_other_formulas": [{"formula": "Sr4Ta2O9", "space_group": "P2_1/c", "share_of_atoms": 0.429, "formation_energy_eV_per_atom": -3.276, "structure_is_from": "Alexandria"}, {"formula": "Cs2SrTa2O7", "space_group": "I4/mmm", "share_of_atoms": 0.343, "formation_energy_eV_per_atom": -2.959, "structure_is_from": "Alexandria"}, {"formula": "Cs3TaO4", "space_group": "Pnma", "share_of_atoms": 0.229, "formation_energy_eV_per_atom": -2.432, "structure_is_from": "Alexandria"}], "energy_above_that_mixture_meV_per_atom": 101}, "structure": {"cell": {"a": 6.432, "b": 6.381, "c": 7.99, "beta": 106.35}, "sites": [["Cs", "2e", 0.2074, 0.25, 0.4324], ["Sr", "2e", 0.3017, 0.25, 0.9497], ["Ta", "2e", 0.7685, 0.25, 0.847], ["O", "2e", 0.9409, 0.25, 0.696], ["O", "2e", 0.9652, 0.25, 0.0633], ["O", "4f", 0.4213, 0.5247, 0.1719]], "relaxed_in": "r²SCAN", "before_relaxation": {"source": "a calculated one from the Alexandria database", "space_group": "P2_1/m", "cell": {"a": 6.493, "b": 6.517, "c": 8.092, "beta": 105.19}, "sites": [["Cs", "2e", 0.2006, 0.25, 0.4263], ["Sr", "2e", 0.3048, 0.25, 0.9524], ["Ta", "2e", 0.7739, 0.25, 0.8494], ["O", "2e", 0.9502, 0.25, 0.6995], ["O", "2e", 0.9663, 0.25, 0.0637], ["O", "4f", 0.4143, 0.5264, 0.1681]]}}, "notes_on_the_results": {"notes": ["Through its 6 O, Sr shares edges with 2 Sr and 2 Ta, and corners with 2 Ta. Through its 4 O, Ta shares edges with 2 Sr, and corners with 2 Sr. That count leaves out Cs.", "No moments survive from a start with parallel spins.", "The band gap is indirect, from a point near k = (0.27, 0, 0.4) to Γ. The least direct gap lies at Γ. Here k is in the reciprocal axes of the conventional cell."]}, "run_times": {"relaxation_and_ground_state": ["The learned potential PET-MAD, first guess at the structure, which DFT may not use (14 atoms): 8 s on 4 vCPUs (AMD EPYC).", "r²SCAN single point, 3 runs (14 atoms): from 10 s (3×3×3 k-mesh) to 23 s (120 k-points) on 4 vCPUs (Intel Xeon), summing to 51 s.", "r²SCAN relaxation (14 atoms, 30 k-points, 6 steps): 11 s on 16 vCPUs (Intel Xeon).", "r²SCAN single point with band energies (14 atoms, 30 k-points, bands at 76 k-points): 9 s on 16 vCPUs (Intel Xeon).", "r²SCAN single point with band energies (14 atoms, 30 k-points, bands at 15 k-points): 15 s on 4 vCPUs (Intel Xeon).", "r²SCAN+SOC single point with band energies (14 atoms, 3×3×3 k-mesh, bands at 13 k-points): 16 s on 16 vCPUs (Intel Xeon).", "Together these used 15 vCPU-minutes."]}}